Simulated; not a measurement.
{"formula": "Ba8RhAs3I4", "space_group": "R-3m", "property": "relaxed structure and formation energy", "method": {"name": "r²SCAN+rVV10", "program": "dft"}, "notes": ["A learned potential took the relaxation's first steps, and DFT finished it. No distortion of lower symmetry was looked for, except any that an order of spins or orbitals brings, so the crystal may be unstable against one.", "The values with spin–orbit coupling rest on a further run, with no atom moved. All the others leave it out.", "The hull is built from a list of measured and predicted phases of these elements, in the same method. Most of those were relaxed by a learned potential and then loosely by DFT, which in a few left the potential's cell as it was.", "In our tests the cohesive energies of 22 transition metals missed by 0.4 eV per atom on average, and a compound carries its elements' errors in proportion.", "A label such as Ba1 counts that element's sites, in the structure's order.", "The formation energy is relative to bcc Ba, fcc Rh, grey As and solid I₂.", "Our list of phases has no other structure of this formula, so none was compared.", "In our tests on compounds of Rh, Ir, Pd, Pt or Au with oxygen or a halogen, the gap in r²SCAN+rVV10 was typically 30 to 50% narrower than HSE06's, which may itself be too wide."], "caution": "Some of these results are doubtful; see the notes after them.", "values": {"formation_energy_eV_per_atom": -1.559, "energy_above_hull_meV_per_atom": 0, "cohesive_energy_eV_per_atom": 3.97, "band_gap_eV": 1.74, "density_g_per_cm3": 5.0, "volume_Å3_per_atom": 40.15, "magnetic_order": "none", "formation_energy_with_spin_orbit_eV_per_atom": -1.552, "band_gap_with_spin_orbit_eV": 1.67, "dimensions_of_bonding": 3, "is_polar": false, "nearest_neighbours_Å": {"Ba–Rh": 3.13, "Ba–As": 3.23, "Ba–I": 3.65}, "neighbours": {"Ba1": "3 As at 3.23 Å and 3 I at 3.65 Å [BaAs₃I₃ octahedron, angles 81 to 94°]", "Ba2": "1 Rh at 3.13 Å, 2 As at 3.23 Å and 3 I (2 at 3.66 and 1 at 3.75 Å)", "Rh": "6 Ba at 3.13 Å [octahedron, angles 85 to 95°]", "As": "6 Ba at 3.23 Å", "I1": "6 Ba at 3.75 Å", "I2": "6 Ba (2 at 3.65 and 4 at 3.66 Å)"}, "lowest_mixture_of_other_formulas": [{"formula": "Ba2AsI", "space_group": "R-3m", "share_of_atoms": 0.75, "formation_energy_eV_per_atom": -1.756, "structure_is_by_analogy": true}, {"formula": "Ba3RhI2", "space_group": "C2/m", "share_of_atoms": 0.141, "formation_energy_eV_per_atom": -1.193, "structure_is_from": "Alexandria"}, {"formula": "Ba2Rh2I", "space_group": "R-3m", "share_of_atoms": 0.078, "formation_energy_eV_per_atom": -0.82, "structure_is_by_analogy": true}, {"formula": "Ba3Rh", "space_group": "C2/m", "share_of_atoms": 0.031, "formation_energy_eV_per_atom": -0.191, "structure_is_by_analogy": true}], "energy_above_that_mixture_meV_per_atom": -4}, "structure": {"cell": {"a": 9.475, "c": 24.789}, "sites": [["Ba", "6c", 0, 0, 0.2643], ["Ba", "18h", 0.162, 0.838, 0.0667], ["Rh", "3a", 0, 0, 0], ["As", "9e", 0.5, 0, 0], ["I", "3b", 0, 0, 0.5], ["I", "9d", 0.5, 0, 0.5]], "relaxed_in": "r²SCAN+rVV10", "before_relaxation": {"source": "a calculated one from the Alexandria database", "space_group": "R-3m", "cell": {"a": 9.581, "c": 25.354}, "sites": [["Ba", "6c", 0, 0, 0.2647], ["Ba", "18h", 0.1623, 0.8377, 0.0664], ["Rh", "3a", 0, 0, 0], ["As", "9e", 0.5, 0, 0], ["I", "3b", 0, 0, 0.5], ["I", "9d", 0.5, 0, 0.5]]}}, "notes_on_the_results": {"notes": ["Through its 3 As and 3 I, Ba1 shares edges with 12 Ba, and corners with 6 Ba (Ba–As/I–Ba 180°). Through its 2 As and 3 I, Ba2 shares edges with 8 Ba, and corners with 9 Ba (Ba–As/I–Ba 78 to 180°). That count leaves out Rh.", "No moments survive from a start with parallel spins.", "Whether the band gap is direct is left open, since the calculated cell is nearly 4 copies of a smaller one, whose bands it folds together."], "on_the_method": {"known_error": "On compounds with a large volume per atom in our tests, it missed measured formation enthalpies by 0.06 eV per atom and volumes by 1.7% on average. Its competing phases and elements may have used any of our builds. Put on one zero, their energies agreed within 0.13 meV per atom in nine of ten, but about one magnetic run in fifty ended in another state."}}, "run_times": {"relaxation_and_ground_state": ["The learned potential PET-MAD, first guess at the structure, which DFT may not use (16 atoms): 14 s on 4 vCPUs (Intel Xeon).", "r²SCAN+rVV10 single point, 2 runs (16 atoms, 16 k-points): 16 s and 28 s (spin-polarised) on 4 vCPUs (Intel Xeon).", "r²SCAN+rVV10 relaxation, 2 runs (16 atoms): 10 s (16 k-points, 5 steps) and 15 s (4×4×4 k-mesh, 2 steps) on 16 vCPUs (Intel Xeon).", "r²SCAN+rVV10 single point with band energies (16 atoms, 16 k-points, bands at 26 k-points): 17 s on 16 vCPUs (Intel Xeon).", "r²SCAN+rVV10 single point with band energies (16 atoms, 16 k-points, bands at 11 k-points): 26 s on 4 vCPUs (Intel Xeon).", "r²SCAN+rVV10+SOC single point with band energies (16 atoms, 16 k-points, bands at 7 k-points): 18 s on 16 vCPUs (Intel Xeon).", "Together these used 22 vCPU-minutes."]}}